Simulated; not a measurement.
{"formula": "Ba5Bi3O", "space_group": "I4/mcm", "property": "refractive index and optical absorption", "method": {"name": "r²SCAN+rVV10 by independent particles, moved to HSE06's gap, without excitons, local fields, phonons or spin–orbit coupling", "program": "dft", "known_error": "In our test on PbTe, whose gap spin–orbit coupling nearly closes, this method falsely made it a solar cell of 28% efficiency."}, "notes": ["Spin–orbit coupling, which is left out, may change the gap and this spectrum.", "The onsets share the error of HSE06's gap. We have no test on such magnets, and in our tests on 44 magnetic insulators of 3d metals HSE06 missed the measured gap by 0.7 eV on average.", "The remaining notes are on the crystal's structure and ground state.", "The ground state's band edges weren't searched for again with spin–orbit coupling, so its gap with that may be too wide. The ground state's two gaps alone don't show whether spin–orbit coupling has inverted the bands.", "Without spin–orbit coupling, the gap in r²SCAN+rVV10 of a compound of Pb, Bi or Po can be far wider than the real one, as it is in PbTe and Bi₂Te₃.", "With spin–orbit coupling a gap in r²SCAN+rVV10 is usually too narrow, unless the bands are inverted, so it needn't be nearer the real one than the gap without.", "r²SCAN+rVV10 can choose the wrong magnetic order, or give one to a crystal that really has none."], "caution": "Some of these results are doubtful; see the notes after them.", "structure": {"cell": {"a": 9.3, "c": 15.952}, "sites": [["Ba", "4c", 0, 0, 0], ["Ba", "16l", 0.1508, 0.6508, 0.1538], ["Bi", "4a", 0, 0, 0.25], ["Bi", "8h", 0.3625, 0.8625, 0], ["O", "4b", 0, 0.5, 0.25]], "relaxed_in": "r²SCAN+rVV10", "starting_structure": "a calculated one from the Alexandria database"}, "values": {"refractive_index_at_long_wavelengths": 3.39, "electronic_permittivity": 11.5, "refractive_index_at_589_nm": 3.76, "refractive_index_at_589_nm_by_polarisation": {"across c": 3.67, "along c": 3.99}, "birefringence_at_long_wavelengths": 0.534, "birefringence_at_589_nm": 0.393, "abbe_number": null, "onset_of_direct_absorption_at_1_per_μm_eV": 0.65, "onset_above_band_gap_eV": 0.21, "onset_of_direct_absorption_at_10_per_μm_eV": 0.73, "direct_absorption_at_589_nm_per_μm": 23, "efficiency_of_an_ideal_solar_cell_0.5_μm_thick_by_direct_absorption_percent": 9.8}, "ground_state": {"method": "r²SCAN+rVV10", "program": "dft", "energy_above_hull_meV_per_atom": 4, "magnetic_order": "antiferromagnetic"}, "notes_on_the_results": {"notes": ["Spin–orbit coupling takes much of r²SCAN+rVV10's gap, so this spectrum, which lacks it, may be far from the real one.", "Every transition is moved up by 0.07 eV, which makes the least direct gap 0.44 eV, as in HSE06. That is also its band gap.", "The transition across r²SCAN+rVV10's least direct gap is weak: its Kane energy 2|p|²/m is 0.12 eV, as a mean over polarisations (0.18 across c and 0.00 along c). The first transition at that point whose mean Kane energy is 1 eV or more lies 1.36 eV higher.", "Some polarisation reaches 1 per μm at 0.64 eV, and at 0.72 eV all of them do, a spread of 0.08 eV. By axis, it is first reached at 0.64 eV across c and 0.72 eV along c.", "Up to 7 eV, the mean ε₂, smoothed, has peaks of 6.5 at 0.8 eV and 14 at 2.6 eV.", "Light of 589 nm lies above the direct gap, so the index there is the real part of a complex one, which we haven't tested and which can change fast with the wavelength. The mean index doesn't rise from 656 nm to 486, where it is 3.73 and 3.61, so it has no Abbe number.", "Sunlight (AM1.5G) offers 66.8 mA/cm² above the band gap of 0.44 eV, of which a film 500 nm thick on a mirror, with no reflection at its front, absorbs 57.6. With only the radiative loss of a perfect absorber with that gap, a film's efficiency would be 9.8%.", "In a magnet one shift for all transitions is crude, and those within an ion's own shell, which colour many such crystals, are missing. With Bi, spin–orbit coupling could lower the edge by anything from almost nothing to about 1.2 eV, depending on which states form it. If p, d or f levels of Bi form a band edge, spin–orbit coupling mixes them, which can brighten a weak or forbidden transition, though not one that parity forbids, and can shrink the spread between polarisations.", "The order of its spins splits polarisations that the given structure makes alike, so the spread of the onsets is unsure, and the birefringence may owe something to that order."]}, "run_times": {"this_property": ["HSE06 single point with band energies (36 atoms, 4 k-points, bands at 6 k-points, spin-polarised): 2.6 min on 32 vCPUs (AMD EPYC).", "r²SCAN+rVV10 single point with independent-particle optics (36 atoms, 64 k-points, 330 empty bands, spin-polarised): 2.8 h on 32 vCPUs (AMD EPYC).", "r²SCAN+rVV10 single point with independent-particle optics (36 atoms, 64 k-points, 1 k-point for the optics, 149 empty bands, spin-polarised): 3.5 min on 16 vCPUs (AMD EPYC).", "Together these used 92 vCPU-hours."]}}